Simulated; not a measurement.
{"series": "recombinative desorption, as the crystal changes (reaction: Cl* + H* → HCl(g); face: (111)-2×2 with adatoms; cover of the other sites: none; site: an adatom and the nearest rest atom)", "what_changes": "the crystal", "about": "These values are gathered from the members' own records, and the series may have further members that aren't given here. A pair of members is compared in the methods that have both. The methods disagree on it if two put it in opposite orders, each by more than any stated margin, and it's otherwise too close to tell if one is within that margin. Signs are counted likewise. A percentage is null where the mean size is within the margin. Agreement between methods doesn't show that they're right.", "quantities": [{"quantity": "the largest rise on the whole way from the reactants to the products, any desorption included, in eV", "methods_and_checks": ["Plane-wave PAW DFT on slabs in the DFT code, with no zero-point terms. A learned potential proposed the structures, r²SCAN+rVV10 converged them, and any other method is a single point on those. This sort of step missed our check against measurements. Against 6 measured barriers to the desorption of H₂ from Si, Ge and diamond, and of HCl and HBr from Ge, with zero-point terms added and the lowest of our mechanisms for each, r²SCAN+rVV10 was off by 0.33 eV on average (15% of their mean size), and too high in 4. On the same structures the error was 0.34 eV (15%) in HSE06-D3(BJ), 0.43 eV (19%) in rev-vdW-DF2, 0.49 eV (21%) in RPBE. Of 8 differences over 0.3 eV between those cases, r²SCAN+rVV10 had the right sign in 8, and was off by 0.63 eV (39%) on average. Most of the references rest on desorption peaks with an assumed prefactor, and are uncertain by about 15%. The largest misses, on diamond, are each for one mechanism. RPBE has no dispersion term, so can put a state that dispersion binds, as it does a large adsorbed molecule, far too high. The methods' agreement is therefore also counted without it."], "members": [{"member": "Ge, at an adatom and the nearest rest atom (Ge–Cl and Ge–H)", "r²SCAN+rVV10": 1.46, "HSE06-D3(BJ)": 1.5, "rev-vdW-DF2": 1.14, "RPBE": 1.17}, {"member": "Si, at an adatom and the nearest rest atom (Si–Cl and Si–H)", "note": "No saddle was found.", "r²SCAN+rVV10": 2.68, "HSE06-D3(BJ)": 2.73, "rev-vdW-DF2": 2.42, "RPBE": 2.23}], "agreement": {"margin": 0.03, "all methods but RPBE": {"on_each_member's_sign": {"agree": 2, "disagree": 0}, "on_each_pair's_order": {"agree": 1, "disagree": 0}}, "all methods": {"on_each_member's_sign": {"agree": 2, "disagree": 0}, "on_each_pair's_order": {"agree": 1, "disagree": 0}}, "HSE06-D3(BJ) against r²SCAN+rVV10": {"on_each_member's_sign": {"agree": 2, "disagree": 0}, "on_each_pair's_order": {"agree": 1, "disagree": 0}, "mean_difference": 0.045, "mean_absolute_difference_as_percent_of_the_mean_size": 2.2, "mean_absolute_difference_in_changes_between_members_as_percent_of_their_mean_size": 0.8}, "rev-vdW-DF2 against r²SCAN+rVV10": {"on_each_member's_sign": {"agree": 2, "disagree": 0}, "on_each_pair's_order": {"agree": 1, "disagree": 0}, "mean_difference": -0.29, "mean_absolute_difference_as_percent_of_the_mean_size": 14.0, "mean_absolute_difference_in_changes_between_members_as_percent_of_their_mean_size": 4.9}, "RPBE against r²SCAN+rVV10": {"on_each_member's_sign": {"agree": 2, "disagree": 0}, "on_each_pair's_order": {"agree": 1, "disagree": 0}, "mean_difference": -0.37, "mean_absolute_difference_as_percent_of_the_mean_size": 17.9, "mean_absolute_difference_in_changes_between_members_as_percent_of_their_mean_size": 13.1}}}, {"quantity": "the reaction energy, in eV", "methods_and_checks": ["Plane-wave PAW DFT on slabs in the DFT code, with no zero-point terms. A learned potential proposed the structures, r²SCAN+rVV10 converged them, and any other method is a single point on those. This sort of step missed our check against measurements. Against 6 measured barriers to the desorption of H₂ from Si, Ge and diamond, and of HCl and HBr from Ge, with zero-point terms added and the lowest of our mechanisms for each, r²SCAN+rVV10 was off by 0.33 eV on average (15% of their mean size), and too high in 4. On the same structures the error was 0.34 eV (15%) in HSE06-D3(BJ), 0.43 eV (19%) in rev-vdW-DF2, 0.49 eV (21%) in RPBE. Of 8 differences over 0.3 eV between those cases, r²SCAN+rVV10 had the right sign in 8, and was off by 0.63 eV (39%) on average. Most of the references rest on desorption peaks with an assumed prefactor, and are uncertain by about 15%. The largest misses, on diamond, are each for one mechanism. RPBE has no dispersion term, so can put a state that dispersion binds, as it does a large adsorbed molecule, far too high. The methods' agreement is therefore also counted without it."], "members": [{"member": "Ge, at an adatom and the nearest rest atom (Ge–Cl and Ge–H)", "r²SCAN+rVV10": 1.46, "HSE06-D3(BJ)": 1.5, "rev-vdW-DF2": 1.14, "RPBE": 0.98}, {"member": "Si, at an adatom and the nearest rest atom (Si–Cl and Si–H)", "r²SCAN+rVV10": 2.68, "HSE06-D3(BJ)": 2.73, "rev-vdW-DF2": 2.42, "RPBE": 2.23}], "agreement": {"margin": 0.03, "all methods but RPBE": {"on_each_member's_sign": {"agree": 2, "disagree": 0}, "on_each_pair's_order": {"agree": 1, "disagree": 0}}, "all methods": {"on_each_member's_sign": {"agree": 2, "disagree": 0}, "on_each_pair's_order": {"agree": 1, "disagree": 0}}, "HSE06-D3(BJ) against r²SCAN+rVV10": {"on_each_member's_sign": {"agree": 2, "disagree": 0}, "on_each_pair's_order": {"agree": 1, "disagree": 0}, "mean_difference": 0.045, "mean_absolute_difference_as_percent_of_the_mean_size": 2.2, "mean_absolute_difference_in_changes_between_members_as_percent_of_their_mean_size": 0.8}, "rev-vdW-DF2 against r²SCAN+rVV10": {"on_each_member's_sign": {"agree": 2, "disagree": 0}, "on_each_pair's_order": {"agree": 1, "disagree": 0}, "mean_difference": -0.29, "mean_absolute_difference_as_percent_of_the_mean_size": 14.0, "mean_absolute_difference_in_changes_between_members_as_percent_of_their_mean_size": 4.9}, "RPBE against r²SCAN+rVV10": {"on_each_member's_sign": {"agree": 2, "disagree": 0}, "on_each_pair's_order": {"agree": 1, "disagree": 0}, "mean_difference": -0.465, "mean_absolute_difference_as_percent_of_the_mean_size": 22.5, "mean_absolute_difference_in_changes_between_members_as_percent_of_their_mean_size": 2.5}}}]}